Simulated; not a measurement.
{"formula": "Ba7Al4Sb9", "space_group": "Pmmn", "property": "surface energy and work function", "of": {"face": "(1 1 0)", "terminations": ["half a plane of Sb, with Ba at 0.95 Å beneath it as cut", "half a plane of Sb, with Ba at 0.95 Å beneath it as cut"]}, "method": {"name": "r²SCAN+rVV10 on a slab", "program": "dft", "known_error": "In our r²SCAN tests, work functions were 0.2 eV too low on average and up to 0.7 (37 faces of 16 crystals), and five elements' mean surface energies within 21% of measurement; compounds' are untested."}, "notes": ["The surface stress is rough: in our test on one face of a metal, it went from 0.8 to 1.9 N/m with the mesh and the thickness.", "The cut leaves half of one plane on each side, and a face that ends in a whole plane can have very different values.", "The cut breaks 10.5 Ba–Sb (3.47 to 3.76 Å) and 2.6 Al–Sb (2.73 Å) bonds per nm², besides 1.3 Ba–Sb (4.28 Å) contacts, for the two new faces together.", "The slab's two sides end in the same planes, but their atoms may lie differently, so its energy and stress are their means, and any pair of numbers has one for each.", "The slab is bare and stoichiometric. A learned potential (PET-OMat) chose its cut and starting positions, from which r²SCAN+rVV10 relaxed it, with its middle held. A reconstruction may have been missed, and no other thickness was tried.", "The values leave out spin–orbit coupling."], "structure": {"origin_choice": 2, "cell": {"a": 10.854, "b": 18.137, "c": 7.178}, "sites": [["Ba", "2a", 0.25, 0.25, 0.0885], ["Ba", "4e", 0.25, 0.5366, 0.0441], ["Ba", "8g", 0.0233, 0.6257, 0.5475], ["Al", "4e", 0.25, 0.123, 0.7412], ["Al", "4f", 0.5728, 0.25, 0.9409], ["Sb", "2a", 0.25, 0.25, 0.5494], ["Sb", "2b", 0.25, 0.75, 0.3298], ["Sb", "2b", 0.25, 0.75, 0.7894], ["Sb", "4e", 0.25, 0.0085, 0.5193], ["Sb", "8g", 0.0411, 0.1187, 0.9531]], "relaxed_in": "r²SCAN+rVV10", "starting_structure": "a calculated one from the Materials Project", "slab": {"atoms": 80, "thickness_A": 18.6, "surface_cell": {"a": 7.18, "b": 21.14, "gamma": 90.0}}}, "values": {"mean_surface_energy_J_per_m2": 0.66, "work_function_eV": [4.14, 4.1], "mean_tensile_surface_stress_averaged_over_directions_N_per_m": 0.5, "outer_atoms_move_out_from_slab_middle_A": [{"Sb": -0.28}, {"Sb": -0.29}]}, "ground_state": {"method": "r²SCAN+rVV10", "program": "dft", "energy_above_hull_meV_per_atom": 0, "magnetic_order": "none"}, "notes_on_the_results": {"notes": ["Another cut of this face gives 0.68 J/m², as the mean of its two sides.", "Another cut of this face gives 0.71 J/m²."]}, "run_times": {"this_property": ["The learned potential PET-OMat, first guess at the structure, which DFT may not use (40 atoms): 6 s on 4 vCPUs (AMD EPYC).", "The learned potential PET-OMat, screening and relaxations of candidate slabs, 4 runs: from 53 s (at most 112 atoms, 1 face) to 7.4 min (at most 112 atoms, 11 faces) on 16 vCPUs, summing to 11 min.", "r²SCAN+rVV10 relaxation in a fixed cell, 5 runs (cell with vacuum): from 1.9 min (40 atoms, 24 k-points, 5 steps) to 7.7 min (80 atoms, 12 k-points, 5 steps) on 16 vCPUs (Intel Xeon), summing to 28 min.", "r²SCAN+rVV10 single point, 8 runs: from 70 s (40 atoms, 150 k-points) to 7.8 min (80 atoms, 24 k-points, cell with vacuum) on 16 vCPUs (Intel Xeon), summing to 29 min.", "r²SCAN+rVV10 single point with band energies (80 atoms, 15 k-points, bands at 9 k-points, cell with vacuum): 4.3 min on 16 vCPUs (Intel Xeon).", "Together these used 19 vCPU-hours.", "These runs were for 5 cuts of its faces together."]}}